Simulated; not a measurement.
{"series": "Core levels after adsorption of MoOCl4 on bare silicides and aluminides", "what_changes": "the compound", "about": "These values are gathered from the members' own records, and the series may have further members that aren't given here. A pair of members is compared in the methods that have both. The methods disagree on it if two put it in opposite orders, each by more than any stated margin, and it's otherwise too close to tell if one is within that margin. Signs are counted likewise. A percentage is null where the mean size is within the margin. Agreement between methods doesn't show that they're right.", "quantities": [{"quantity": "Mo 3d5/2 binding energy from the Fermi level, in eV", "methods_and_checks": ["Plane-wave PAW DFT in VASP 6.6.1, as the difference of total energies with and without a core hole, corrected on a surface for the hole's periodic images. Each functional takes the same structure, which r²SCAN+rVV10 in our DFT code relaxed, mostly from a learned potential's proposal. Each element's binding energies are tied to one measured line, so the functionals' agreement on their size shows little, and it's their changes between members that test them. The runs have a frozen core, and on our test molecules r²SCAN's 2p shifts of Al, Si, P and S were on average 6 to 7% larger than all-electron PySCF's, by up to 0.6 eV, and some metals' were off by as large a share or more. A small shift whose initial- and final-state parts nearly cancel can be off by a larger one. A member with unlike atoms of an element gives the sort that its note names. Unless the quantity names an element, that atom can be of another element from one member to the next, as the one that binds comes first. Outside metals each face has its own zero, its vacuum level, so a change of binding energy between faces includes that of their potentials, and spectra wouldn't show it as it stands. Members can differ in their site and coverage, and their own records have the known errors."], "members": [{"member": "bare C54-TiSi₂(001)", "note": "3d5/2 of Mo in MoOCl4, bonded to O and 4 Cl, and to 2 Si and Ti of the surface; its own record has a doubt; its sort is unchecked against measurements", "r²SCAN": 228.49, "RPBE": 228.39, "PBEsol": 228.38}, {"member": "bare CoSi₂(111), ending in a Si–Co–Si trilayer", "note": "3d5/2 of Mo in MoOCl4, bonded to O and 4 Cl, and to Si and Co of the surface; its own record has a doubt; its sort is unchecked against measurements", "r²SCAN": 228.46, "RPBE": 228.39, "PBEsol": 228.4}, {"member": "bare NiSi(010), in the setting Pnma, whose b is the shortest axis", "note": "3d5/2 of Mo in MoOCl4, bonded to O and 4 Cl, and to Si and Ni of the surface; its sort is unchecked against measurements", "r²SCAN": 228.9, "RPBE": 228.8, "PBEsol": 228.8}, {"member": "bare NiAl(110)", "note": "3d5/2 of Mo in MoOCl4, bonded to O and 4 Cl, and to Ni of the surface; its own record has a doubt; its sort is unchecked against measurements", "r²SCAN": 228.79, "RPBE": 228.82, "PBEsol": 228.84}, {"member": "bare RuAl(110)", "note": "3d5/2 of Mo in MoOCl4, bonded to O and 4 Cl, and to Al and Ru of the surface; its sort is unchecked against measurements", "r²SCAN": 228.59, "RPBE": 228.53, "PBEsol": 228.53}], "agreement": {"margin": 0.1, "all methods": {"on_each_member's_sign": {"agree": 5, "disagree": 0}, "on_each_pair's_order": {"agree": 7, "disagree": 0, "too_close_to_tell": 3}}, "RPBE against r²SCAN": {"on_each_member's_sign": {"agree": 5, "disagree": 0}, "on_each_pair's_order": {"agree": 7, "disagree": 0, "too_close_to_tell": 3}, "mean_difference": -0.06, "mean_absolute_difference_as_percent_of_the_mean_size": 0.0, "mean_absolute_difference_in_changes_between_members_as_percent_of_their_mean_size": 25.4}, "PBEsol against r²SCAN": {"on_each_member's_sign": {"agree": 5, "disagree": 0}, "on_each_pair's_order": {"agree": 7, "disagree": 0, "too_close_to_tell": 3}, "mean_difference": -0.056, "mean_absolute_difference_as_percent_of_the_mean_size": 0.0, "mean_absolute_difference_in_changes_between_members_as_percent_of_their_mean_size": 30.5}}}, {"quantity": "shift from free MoOCl4's Mo bonded to O and 4 Cl, in eV", "methods_and_checks": ["Plane-wave PAW DFT in VASP 6.6.1, as the difference of total energies with and without a core hole, corrected on a surface for the hole's periodic images. Each functional takes the same structure, which r²SCAN+rVV10 in our DFT code relaxed, mostly from a learned potential's proposal. Each element's binding energies are tied to one measured line, so the functionals' agreement on their size shows little, and it's their changes between members that test them. The runs have a frozen core, and on our test molecules r²SCAN's 2p shifts of Al, Si, P and S were on average 6 to 7% larger than all-electron PySCF's, by up to 0.6 eV, and some metals' were off by as large a share or more. A small shift whose initial- and final-state parts nearly cancel can be off by a larger one. A member with unlike atoms of an element gives the sort that its note names. Unless the quantity names an element, that atom can be of another element from one member to the next, as the one that binds comes first. Outside metals each face has its own zero, its vacuum level, so a change of binding energy between faces includes that of their potentials, and spectra wouldn't show it as it stands. Members can differ in their site and coverage, and their own records have the known errors."], "members": [{"member": "bare C54-TiSi₂(001)", "note": "3d5/2 of Mo in MoOCl4, bonded to O and 4 Cl, and to 2 Si and Ti of the surface; counted from free MoOCl4's Mo bonded to O and 4 Cl; its own record has a doubt; its sort is unchecked against measurements", "r²SCAN": -7.83, "RPBE": -7.5, "PBEsol": -7.31}, {"member": "bare CoSi₂(111), ending in a Si–Co–Si trilayer", "note": "3d5/2 of Mo in MoOCl4, bonded to O and 4 Cl, and to Si and Co of the surface; counted from free MoOCl4's Mo bonded to O and 4 Cl; its own record has a doubt; its sort is unchecked against measurements", "r²SCAN": -6.33, "RPBE": -6.11, "PBEsol": -5.93}, {"member": "bare NiSi(010), in the setting Pnma, whose b is the shortest axis", "note": "3d5/2 of Mo in MoOCl4, bonded to O and 4 Cl, and to Si and Ni of the surface; counted from free MoOCl4's Mo bonded to O and 4 Cl; its sort is unchecked against measurements", "r²SCAN": -6.45, "RPBE": -6.22, "PBEsol": -6.0}, {"member": "bare NiAl(110)", "note": "3d5/2 of Mo in MoOCl4, bonded to O and 4 Cl, and to Ni of the surface; counted from free MoOCl4's Mo bonded to O and 4 Cl; its own record has a doubt; its sort is unchecked against measurements", "r²SCAN": -6.46, "RPBE": -6.12, "PBEsol": -5.88}, {"member": "bare RuAl(110)", "note": "3d5/2 of Mo in MoOCl4, bonded to O and 4 Cl, and to Al and Ru of the surface; counted from free MoOCl4's Mo bonded to O and 4 Cl; its sort is unchecked against measurements", "r²SCAN": -6.74, "RPBE": -6.45, "PBEsol": -6.21}], "agreement": {"margin": 0.1, "all methods": {"on_each_member's_sign": {"agree": 5, "disagree": 0}, "on_each_pair's_order": {"agree": 7, "disagree": 0, "too_close_to_tell": 3}}, "RPBE against r²SCAN": {"on_each_member's_sign": {"agree": 5, "disagree": 0}, "on_each_pair's_order": {"agree": 8, "disagree": 0, "too_close_to_tell": 2}, "mean_difference": 0.282, "mean_absolute_difference_as_percent_of_the_mean_size": 4.2, "mean_absolute_difference_in_changes_between_members_as_percent_of_their_mean_size": 10.3}, "PBEsol against r²SCAN": {"on_each_member's_sign": {"agree": 5, "disagree": 0}, "on_each_pair's_order": {"agree": 7, "disagree": 0, "too_close_to_tell": 3}, "mean_difference": 0.496, "mean_absolute_difference_as_percent_of_the_mean_size": 7.3, "mean_absolute_difference_in_changes_between_members_as_percent_of_their_mean_size": 13.4}}}, {"quantity": "Cl 2p3/2 binding energy from the Fermi level, in eV", "methods_and_checks": ["Plane-wave PAW DFT in VASP 6.6.1, as the difference of total energies with and without a core hole, corrected on a surface for the hole's periodic images. Each functional takes the same structure, which r²SCAN+rVV10 in our DFT code relaxed, mostly from a learned potential's proposal. Each element's binding energies are tied to one measured line, so the functionals' agreement on their size shows little, and it's their changes between members that test them. The runs have a frozen core, and on our test molecules r²SCAN's 2p shifts of Al, Si, P and S were on average 6 to 7% larger than all-electron PySCF's, by up to 0.6 eV, and some metals' were off by as large a share or more. A small shift whose initial- and final-state parts nearly cancel can be off by a larger one. A member with unlike atoms of an element gives the sort that its note names. Unless the quantity names an element, that atom can be of another element from one member to the next, as the one that binds comes first. Outside metals each face has its own zero, its vacuum level, so a change of binding energy between faces includes that of their potentials, and spectra wouldn't show it as it stands. Members can differ in their site and coverage, and their own records have the known errors."], "members": [{"member": "bare C54-TiSi₂(001)", "note": "2p3/2 of Cl in MoOCl4, bonded to Mo, and to Ti of the surface; its own record has a doubt; its sort is unchecked against measurements", "r²SCAN": 198.47, "RPBE": 198.53, "PBEsol": 198.62}, {"member": "bare CoSi₂(111), ending in a Si–Co–Si trilayer", "note": "2p3/2 of Cl in MoOCl4, bonded to Mo, and to Si and Co of the surface; its own record has a doubt; its sort is unchecked against measurements", "r²SCAN": 198.56, "RPBE": 198.59, "PBEsol": 198.67}, {"member": "bare NiSi(010), in the setting Pnma, whose b is the shortest axis", "note": "2p3/2 of Cl in MoOCl4, bonded to Mo, and to Si of the surface; its sort is unchecked against measurements", "r²SCAN": 199.0, "RPBE": 199.01, "PBEsol": 199.05}, {"member": "bare NiAl(110)", "note": "2p3/2 of Cl in MoOCl4, bonded to Mo, and to Al of the surface; the mean of 1 at 198.16 and 2 at 198.56 in r²SCAN; its sort is unchecked against measurements", "r²SCAN": 198.43, "RPBE": 198.55, "PBEsol": 198.63}, {"member": "bare RuAl(110)", "note": "2p3/2 of Cl in MoOCl4, bonded to Mo, and to 2 Ru of the surface; its sort is unchecked against measurements", "r²SCAN": 198.82, "RPBE": 198.91, "PBEsol": 198.99}], "agreement": {"margin": 0.1, "all methods": {"on_each_member's_sign": {"agree": 5, "disagree": 0}, "on_each_pair's_order": {"agree": 6, "disagree": 0, "too_close_to_tell": 4}}, "RPBE against r²SCAN": {"on_each_member's_sign": {"agree": 5, "disagree": 0}, "on_each_pair's_order": {"agree": 6, "disagree": 0, "too_close_to_tell": 4}, "mean_difference": 0.062, "mean_absolute_difference_as_percent_of_the_mean_size": 0.0, "mean_absolute_difference_in_changes_between_members_as_percent_of_their_mean_size": 18.8}, "PBEsol against r²SCAN": {"on_each_member's_sign": {"agree": 5, "disagree": 0}, "on_each_pair's_order": {"agree": 6, "disagree": 0, "too_close_to_tell": 4}, "mean_difference": 0.136, "mean_absolute_difference_as_percent_of_the_mean_size": 0.1, "mean_absolute_difference_in_changes_between_members_as_percent_of_their_mean_size": 24.2}}}, {"quantity": "shift from free MoOCl4's Cl bonded to Mo, in eV", "methods_and_checks": ["Plane-wave PAW DFT in VASP 6.6.1, as the difference of total energies with and without a core hole, corrected on a surface for the hole's periodic images. Each functional takes the same structure, which r²SCAN+rVV10 in our DFT code relaxed, mostly from a learned potential's proposal. Each element's binding energies are tied to one measured line, so the functionals' agreement on their size shows little, and it's their changes between members that test them. The runs have a frozen core, and on our test molecules r²SCAN's 2p shifts of Al, Si, P and S were on average 6 to 7% larger than all-electron PySCF's, by up to 0.6 eV, and some metals' were off by as large a share or more. A small shift whose initial- and final-state parts nearly cancel can be off by a larger one. A member with unlike atoms of an element gives the sort that its note names. Unless the quantity names an element, that atom can be of another element from one member to the next, as the one that binds comes first. Outside metals each face has its own zero, its vacuum level, so a change of binding energy between faces includes that of their potentials, and spectra wouldn't show it as it stands. Members can differ in their site and coverage, and their own records have the known errors."], "members": [{"member": "bare C54-TiSi₂(001)", "note": "2p3/2 of Cl in MoOCl4, bonded to Mo, and to Ti of the surface; counted from free MoOCl4's Cl bonded to Mo; its own record has a doubt; its sort is unchecked against measurements", "r²SCAN": -3.56, "RPBE": -3.5, "PBEsol": -3.35}, {"member": "bare CoSi₂(111), ending in a Si–Co–Si trilayer", "note": "2p3/2 of Cl in MoOCl4, bonded to Mo, and to Si and Co of the surface; counted from free MoOCl4's Cl bonded to Mo; its own record has a doubt; its sort is unchecked against measurements", "r²SCAN": -1.94, "RPBE": -2.04, "PBEsol": -1.94}, {"member": "bare NiSi(010), in the setting Pnma, whose b is the shortest axis", "note": "2p3/2 of Cl in MoOCl4, bonded to Mo, and to Si of the surface; counted from free MoOCl4's Cl bonded to Mo; its sort is unchecked against measurements", "r²SCAN": -2.07, "RPBE": -2.14, "PBEsol": -2.03}, {"member": "bare NiAl(110)", "note": "2p3/2 of Cl in MoOCl4, bonded to Mo, and to Al of the surface; the mean of 1 at -2.80 and 2 at -2.40 in r²SCAN; counted from free MoOCl4's Cl bonded to Mo; its sort is unchecked against measurements", "r²SCAN": -2.54, "RPBE": -2.51, "PBEsol": -2.37}, {"member": "bare RuAl(110)", "note": "2p3/2 of Cl in MoOCl4, bonded to Mo, and to 2 Ru of the surface; counted from free MoOCl4's Cl bonded to Mo; its sort is unchecked against measurements", "r²SCAN": -2.22, "RPBE": -2.2, "PBEsol": -2.02}], "agreement": {"margin": 0.1, "all methods": {"on_each_member's_sign": {"agree": 5, "disagree": 0}, "on_each_pair's_order": {"agree": 7, "disagree": 0, "too_close_to_tell": 3}}, "RPBE against r²SCAN": {"on_each_member's_sign": {"agree": 5, "disagree": 0}, "on_each_pair's_order": {"agree": 8, "disagree": 0, "too_close_to_tell": 2}, "mean_difference": -0.012, "mean_absolute_difference_as_percent_of_the_mean_size": 2.3, "mean_absolute_difference_in_changes_between_members_as_percent_of_their_mean_size": 11.3}, "PBEsol against r²SCAN": {"on_each_member's_sign": {"agree": 5, "disagree": 0}, "on_each_pair's_order": {"agree": 7, "disagree": 0, "too_close_to_tell": 3}, "mean_difference": 0.124, "mean_absolute_difference_as_percent_of_the_mean_size": 5.0, "mean_absolute_difference_in_changes_between_members_as_percent_of_their_mean_size": 15.6}}}, {"quantity": "O 1s binding energy from the Fermi level, in eV", "methods_and_checks": ["Plane-wave PAW DFT in VASP 6.6.1, as the difference of total energies with and without a core hole, corrected on a surface for the hole's periodic images. Each functional takes the same structure, which r²SCAN+rVV10 in our DFT code relaxed, mostly from a learned potential's proposal. Each element's binding energies are tied to one measured line, so the functionals' agreement on their size shows little, and it's their changes between members that test them. The runs have a frozen core, and on our test molecules r²SCAN's 2p shifts of Al, Si, P and S were on average 6 to 7% larger than all-electron PySCF's, by up to 0.6 eV, and some metals' were off by as large a share or more. A small shift whose initial- and final-state parts nearly cancel can be off by a larger one. A member with unlike atoms of an element gives the sort that its note names. Unless the quantity names an element, that atom can be of another element from one member to the next, as the one that binds comes first. Outside metals each face has its own zero, its vacuum level, so a change of binding energy between faces includes that of their potentials, and spectra wouldn't show it as it stands. Members can differ in their site and coverage, and their own records have the known errors."], "members": [{"member": "bare C54-TiSi₂(001)", "note": "1s of O in MoOCl4, bonded to Mo, and to Ti of the surface; its own record has a doubt; its sort is unchecked against measurements", "r²SCAN": 529.26, "RPBE": 529.36, "PBEsol": 529.6}, {"member": "bare CoSi₂(111), ending in a Si–Co–Si trilayer", "note": "1s of O in MoOCl4, bonded to Mo, and to Si of the surface; its own record has a doubt; its sort is unchecked against measurements", "r²SCAN": 529.85, "RPBE": 529.97, "PBEsol": 530.2}, {"member": "bare NiSi(010), in the setting Pnma, whose b is the shortest axis", "note": "1s of O in MoOCl4, bonded to Mo, and to Si of the surface; its sort is unchecked against measurements", "r²SCAN": 530.57, "RPBE": 530.55, "PBEsol": 530.74}, {"member": "bare NiAl(110)", "note": "1s of O in MoOCl4, bonded to Mo, and to Al of the surface; its sort is unchecked against measurements", "r²SCAN": 529.64, "RPBE": 529.86, "PBEsol": 530.14}, {"member": "bare RuAl(110)", "note": "1s of O in MoOCl4, bonded to Mo, and to Al and 2 Ru of the surface; its sort is unchecked against measurements", "r²SCAN": 531.12, "RPBE": 531.16, "PBEsol": 531.38}], "agreement": {"margin": 0.1, "all methods": {"on_each_member's_sign": {"agree": 5, "disagree": 0}, "on_each_pair's_order": {"agree": 9, "disagree": 0, "too_close_to_tell": 1}}, "RPBE against r²SCAN": {"on_each_member's_sign": {"agree": 5, "disagree": 0}, "on_each_pair's_order": {"agree": 10, "disagree": 0}, "mean_difference": 0.092, "mean_absolute_difference_as_percent_of_the_mean_size": 0.0, "mean_absolute_difference_in_changes_between_members_as_percent_of_their_mean_size": 12.0}, "PBEsol against r²SCAN": {"on_each_member's_sign": {"agree": 5, "disagree": 0}, "on_each_pair's_order": {"agree": 9, "disagree": 0, "too_close_to_tell": 1}, "mean_difference": 0.324, "mean_absolute_difference_as_percent_of_the_mean_size": 0.1, "mean_absolute_difference_in_changes_between_members_as_percent_of_their_mean_size": 16.1}}}, {"quantity": "shift from free MoOCl4's O bonded to Mo, in eV", "methods_and_checks": ["Plane-wave PAW DFT in VASP 6.6.1, as the difference of total energies with and without a core hole, corrected on a surface for the hole's periodic images. Each functional takes the same structure, which r²SCAN+rVV10 in our DFT code relaxed, mostly from a learned potential's proposal. Each element's binding energies are tied to one measured line, so the functionals' agreement on their size shows little, and it's their changes between members that test them. The runs have a frozen core, and on our test molecules r²SCAN's 2p shifts of Al, Si, P and S were on average 6 to 7% larger than all-electron PySCF's, by up to 0.6 eV, and some metals' were off by as large a share or more. A small shift whose initial- and final-state parts nearly cancel can be off by a larger one. A member with unlike atoms of an element gives the sort that its note names. Unless the quantity names an element, that atom can be of another element from one member to the next, as the one that binds comes first. Outside metals each face has its own zero, its vacuum level, so a change of binding energy between faces includes that of their potentials, and spectra wouldn't show it as it stands. Members can differ in their site and coverage, and their own records have the known errors."], "members": [{"member": "bare C54-TiSi₂(001)", "note": "1s of O in MoOCl4, bonded to Mo, and to Ti of the surface; counted from free MoOCl4's O bonded to Mo; its own record has a doubt; its sort is unchecked against measurements", "r²SCAN": -6.1, "RPBE": -5.9, "PBEsol": -5.67}, {"member": "bare CoSi₂(111), ending in a Si–Co–Si trilayer", "note": "1s of O in MoOCl4, bonded to Mo, and to Si of the surface; counted from free MoOCl4's O bonded to Mo; its own record has a doubt; its sort is unchecked against measurements", "r²SCAN": -3.98, "RPBE": -3.9, "PBEsol": -3.72}, {"member": "bare NiSi(010), in the setting Pnma, whose b is the shortest axis", "note": "1s of O in MoOCl4, bonded to Mo, and to Si of the surface; counted from free MoOCl4's O bonded to Mo; its sort is unchecked against measurements", "r²SCAN": -3.83, "RPBE": -3.83, "PBEsol": -3.64}, {"member": "bare NiAl(110)", "note": "1s of O in MoOCl4, bonded to Mo, and to Al of the surface; counted from free MoOCl4's O bonded to Mo; its sort is unchecked against measurements", "r²SCAN": -4.65, "RPBE": -4.45, "PBEsol": -4.17}, {"member": "bare RuAl(110)", "note": "1s of O in MoOCl4, bonded to Mo, and to Al and 2 Ru of the surface; counted from free MoOCl4's O bonded to Mo; its sort is unchecked against measurements", "r²SCAN": -3.25, "RPBE": -3.18, "PBEsol": -2.93}], "agreement": {"margin": 0.1, "all methods": {"on_each_member's_sign": {"agree": 5, "disagree": 0}, "on_each_pair's_order": {"agree": 9, "disagree": 0, "too_close_to_tell": 1}}, "RPBE against r²SCAN": {"on_each_member's_sign": {"agree": 5, "disagree": 0}, "on_each_pair's_order": {"agree": 9, "disagree": 0, "too_close_to_tell": 1}, "mean_difference": 0.11, "mean_absolute_difference_as_percent_of_the_mean_size": 2.5, "mean_absolute_difference_in_changes_between_members_as_percent_of_their_mean_size": 8.1}, "PBEsol against r²SCAN": {"on_each_member's_sign": {"agree": 5, "disagree": 0}, "on_each_pair's_order": {"agree": 9, "disagree": 0, "too_close_to_tell": 1}, "mean_difference": 0.336, "mean_absolute_difference_as_percent_of_the_mean_size": 7.7, "mean_absolute_difference_in_changes_between_members_as_percent_of_their_mean_size": 11.5}}}, {"quantity": "shift from the substrate's own line, of a surface atom that the species has changed, in eV", "methods_and_checks": ["Plane-wave PAW DFT in VASP 6.6.1, as the difference of total energies with and without a core hole, corrected on a surface for the hole's periodic images. Each functional takes the same structure, which r²SCAN+rVV10 in our DFT code relaxed, mostly from a learned potential's proposal. Each element's binding energies are tied to one measured line, so the functionals' agreement on their size shows little, and it's their changes between members that test them. The runs have a frozen core, and on our test molecules r²SCAN's 2p shifts of Al, Si, P and S were on average 6 to 7% larger than all-electron PySCF's, by up to 0.6 eV, and some metals' were off by as large a share or more. A small shift whose initial- and final-state parts nearly cancel can be off by a larger one. A member with unlike atoms of an element gives the sort that its note names. Unless the quantity names an element, that atom can be of another element from one member to the next, as the one that binds comes first. Outside metals each face has its own zero, its vacuum level, so a change of binding energy between faces includes that of their potentials, and spectra wouldn't show it as it stands. Members can differ in their site and coverage, and their own records have the known errors."], "members": [{"member": "bare CoSi₂(111), ending in a Si–Co–Si trilayer", "note": "2p3/2 of surface Si bonded to 3 Co and 2 Si, and to Cl of the species; its own record has a doubt; its sort is unchecked against measurements", "r²SCAN": 0.14, "RPBE": 0.1, "PBEsol": 0.11}, {"member": "bare NiSi(010), in the setting Pnma, whose b is the shortest axis", "note": "2p3/2 of surface Ni bonded to 4 Si, and to Cl and Mo of the species; its sort is unchecked against measurements", "r²SCAN": -0.76, "RPBE": -0.74, "PBEsol": -0.73}, {"member": "bare NiAl(110)", "note": "2p3/2 of surface Ni bonded to 6 Al and 4 Ni, and to Mo of the species; its sort is unchecked against measurements", "r²SCAN": 0.0, "RPBE": -0.01, "PBEsol": -0.02}, {"member": "bare RuAl(110)", "note": "3d5/2 of surface Ru bonded to 6 Al and 4 Ru, and to O of the species; the mean of 1 at -0.14 and 1 at 0.31 in r²SCAN; its sort is unchecked against measurements", "r²SCAN": 0.09, "RPBE": 0.08, "PBEsol": 0.1}], "agreement": {"margin": 0.1, "all methods": {"on_each_member's_sign": {"agree": 1, "disagree": 0, "too_close_to_tell": 3}, "on_each_pair's_order": {"agree": 4, "disagree": 0, "too_close_to_tell": 2}}, "RPBE against r²SCAN": {"on_each_member's_sign": {"agree": 1, "disagree": 0, "too_close_to_tell": 3}, "on_each_pair's_order": {"agree": 4, "disagree": 0, "too_close_to_tell": 2}, "mean_difference": -0.01, "mean_absolute_difference_as_percent_of_the_mean_size": 8.1, "mean_absolute_difference_in_changes_between_members_as_percent_of_their_mean_size": 6.5}, "PBEsol against r²SCAN": {"on_each_member's_sign": {"agree": 2, "disagree": 0, "too_close_to_tell": 2}, "on_each_pair's_order": {"agree": 4, "disagree": 0, "too_close_to_tell": 2}, "mean_difference": -0.0025, "mean_absolute_difference_as_percent_of_the_mean_size": 9.1, "mean_absolute_difference_in_changes_between_members_as_percent_of_their_mean_size": 7.5}}}]}